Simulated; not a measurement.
{"formula": "Co10AlB3", "space_group": "Fm-3m", "property": "magnetic ground state among collinear orders", "method": {"name": "r²SCAN", "program": "dft", "known_error": "On metals of V to Ni other than oxides and halides in our tests, it told rightly whether a magnet has a net moment or is an antiferromagnet in 82 of 96, made strong magnets' net moments 14% too large on average, and gave moments to 13 of 22 that have no magnetic order. Its competing phases and elements may have used any of our builds. Put on one zero, their energies agreed within 0.13 meV per atom in nine of ten, but about one magnetic run in fifty ended in another state."}, "notes": ["The moments are spins alone, and a site's is that within a sphere whose radius is about 0.4 of its atom's shortest bond.", "A label such as Co1 counts that element's sites, in the structure's order.", "Moments that are too large can reverse the polarisation's sign, as they do in iron.", "r²SCAN puts the magnetic metals Cr, Fe and Co too low in energy beside many of their compounds, so one that has been made can seem unstable, most of all where that element is among its competing phases.", "In our tests r²SCAN made most magnetic metals' net moments too large, a few by over half. A weak moment can be several times too large, and even a large one may not be real."], "caution": "Some of these results are doubtful; see the notes after them.", "structure": {"cell": {"a": 10.345}, "sites": [["Co", "32f", 0.3818, 0.3818, 0.3818], ["Co", "48h", 0, 0.1681, 0.1681], ["Al", "8c", 0.25, 0.25, 0.25], ["B", "24e", 0.2803, 0, 0]], "relaxed_in": "r²SCAN", "starting_structure": "a calculated one from the Alexandria database"}, "values": {"magnetic_order": "ferromagnetic", "kind_of_order_is_decided_in_this_method": true, "net_moment_μB_per_formula_unit": 12.61, "magnetisation_T": 1.06, "site_moments_μB": {"Co1": 0.83, "Co2": 1.73, "Al": -0.05, "B": -0.1}, "spin_polarisation_at_fermi_level_percent": -68, "list_of_orders": [{"order": "parallel spins", "energy_meV_per_magnetic_atom": 0}, {"order": "spins opposed in 2/3 of the Co2–Co2 pairs at 2.40 Å, none of the Co1–Co1 pairs at 2.45 Å and none of the Co2–Co2 pairs at 2.46 Å", "energy_meV_per_magnetic_atom": 71}, {"order": "spins opposed in none of the Co2–Co2 pairs at 2.40 Å, half of the Co1–Co1 pairs at 2.45 Å and half of the Co2–Co2 pairs at 2.46 Å", "energy_meV_per_magnetic_atom": 78}, {"order": "spins opposed in all of the Co2–Co2 pairs at 2.40 Å, 4/7 of the Co1–Co1 pairs at 2.45 Å and 1/3 of the Co2–Co2 pairs at 2.46 Å (0.5 to 1.7 μB on only 9/10 of the Co)", "energy_meV_per_magnetic_atom": 133}]}, "ground_state": {"method": "r²SCAN", "program": "dft", "energy_above_hull_meV_per_atom": 65}, "notes_on_the_results": {"notes": ["By their coarse meshes of k-points, the list's energies can be several meV off.", "The polarisation is averaged over about 0.1 eV, and is negative since it favours the minority spin.", "This is the lowest state found from ten collinear starts. The list's distances and energies, per Co, are from rougher runs with fewer k-points, on the structure relaxed from parallel spins. With the two compared states relaxed and with the full k-points, the best other state lies 65 meV per Co higher. The list leaves out further states, from +151 up."]}}